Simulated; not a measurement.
{"formula": "Ba3Y2O6", "space_group": "I4/mmm", "property": "point defect", "of": {"defect": "Cl on O's site", "site": ["O", "4e", 0, 0, 0.3001]}, "method": {"name": "HSE06 supercell at one k-point, with the atoms held where r²SCAN left them after a search in PBEsol, and corrected for its size", "program": "VASP 6.6.1, with our DFT code for the band gap and the permittivities, and pydefect 0.10.1 for the correction"}, "notes": ["Charges from +1 to −1 were calculated, in a supercell of 55 atoms whose images lie 9.8 Å apart. There, at one mean-value k-point, away from Γ, VASP relaxed nine defect structures with PBEsol, and then, with r²SCAN, the best at each charge that the defect held. A relaxation stops, often at its first step in the second functional, once it is predicted to gain under 4 meV more in the first or 8 meV in the second, and that gain is counted. One that runs out of steps may have up to 50 meV left. The size correction (after Kumagai and Oba) uses a static permittivity of 21 to 59 by axis. Of two sites it is on the one that is lowest at a charge of +1, by 0.56 eV in PBEsol. Its other charges were started only there, and on another site its levels may differ.", "Only the nearest neighbours are listed, so longer bonds may be left out.", "The remaining notes are on the crystal's structure and ground state.", "The gap in r²SCAN is typically 20 to 30% too narrow, by our tests."], "caution": "Some of these results are doubtful; see the notes after them.", "structure": {"cell": {"a": 4.374, "c": 21.475}, "sites": [["Ba", "2a", 0, 0, 0], ["Ba", "4e", 0, 0, 0.1828], ["Y", "4e", 0, 0, 0.3987], ["O", "4e", 0, 0, 0.3001], ["O", "8g", 0, 0.5, 0.0826]], "relaxed_in": "r²SCAN", "starting_structure": "a calculated one from the Materials Project"}, "values": {"host_band_gap_eV": 3.99, "stable_charges": [1, 0], "further_charges_may_be_stable": true, "transition_levels": [{"charges": "+1/0", "above_valence_band_eV": 3.33, "below_conduction_band_eV": 0.65}]}, "ground_state": {"method": "r²SCAN", "program": "our DFT code", "energy_above_hull_meV_per_atom": 48, "magnetic_order": "none"}, "notes_on_the_results": {"notes": ["VASP then ran HSE06 on three of the defect's structures and on the perfect cell, with the atoms held. Those are the states that were stable in r²SCAN or might become so, and the hybrid hasn't tested any other charge. The valence-band top is the perfect cell's highest level, moved by r²SCAN's step from its k-point to the true top, and the gap of 4.0 eV is HSE06's by our DFT code.", "As the Fermi level rises through the gap, the defect's charge goes from +1 to 0. (+1/0) lies 3.33 eV above the valence-band top and 0.65 eV below the conduction-band bottom. No negative state was found to be stable in the gap (but no starting structure put a second electron into the first one's distortion).", "Counting from the valence-band top, the study from r²SCAN's energies, in the same gap, has (+1/0) at 3.28 eV. That study's energy at a charge of 0 isn't plain r²SCAN's, whose self-interaction tends to spread a carrier. The trapped electron's energy is taken from its orbital, as calculated in the same structure without that carrier. Not all of that study's levels are settled.", "At a charge of +1, it has 1 Y at 2.59 Å and 5 Ba at 2.89 to 3.37 Å, where O had 1 Y at 2.12 Å and 5 Ba at 2.52 to 3.11 Å. At a charge of 0, with one unpaired electron and 67% of the atoms' spin on two Y, it has 1 Y at 2.65 Å and 5 Ba at 2.87 to 3.29 Å, where O had 1 Y at 2.12 Å and 5 Ba at 2.52 to 3.11 Å.", "With self-interaction taken out, the study in r²SCAN traps an electron 0.70 eV from the conduction-band bottom, at a charge of 0. Methods can differ by half an eV or more on such a carrier, even on one structure.", "At a charge of −1 the extra electrons spread widely from each of the search's usual starting structures that settled in PBEsol, whose conduction band lies too low. So three distorted starting structures were relaxed again at a k-point where that band lies 0.34 eV higher. None gave a settled structure with those electrons localised in the gap. A DX centre isn't ruled out.", "HSE06 often makes so wide a gap too narrow, by a few tenths of an eV or, in the widest, by over 2 eV, so levels may lie further from one edge or both than is given, and one just inside the true gap may be missed.", "The remaining notes are on the crystal's structure and ground state.", "Learned potentials relaxed some other structures of this formula and put them higher, and DFT didn't calculate them, so one may still be lower."], "on_the_method": {"known_error": "Twenty donors' levels were 0.13 eV from measured ones on average, but the eight deeper than 0.1 eV were 0.3 off and the worst 1.2."}}, "run_times": {"this_property": ["Our DFT code, r²SCAN single point (11 atoms, 64 k-points): 3 s on 4 vCPUs (AMD EPYC 9R45).", "Our DFT code, HSE06 single point (11 atoms, 64 k-points): 11 min on 16 vCPUs (AMD EPYC).", "Our DFT code, r²SCAN single point with band energies (11 atoms, 147 k-points, bands at 4 k-points): 9 s on 4 vCPUs (AMD EPYC).", "Our DFT code, r²SCAN DFPT Γ-point phonons, permittivity and Born charges with their ground state (11 atoms, 72 k-points, further k-points of its own for the field's response): 20 s on 16 vCPUs (AMD EPYC).", "pydefect, finite-size charge corrections, 12 runs: 2 to 4 s each on 4 vCPUs (AMD EPYC), summing to 32 s.", "Its runs, timed or not, include those on the perfect crystal, and the semilocal search for the defect's structures."]}}